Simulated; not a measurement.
{"formula": "HfCo", "space_group": "Pm-3m", "property": "relaxed structure and ground state", "method": {"name": "HSEsol", "program": "dft", "in_general": "The crystal is relaxed with density functional theory in a plane-wave PAW code, using HSEsol, a hybrid of PBEsol with a quarter of exact exchange at short range, with spin. DFT starts from a learned potential's guess (PET-MAD or PET-OMat) where that lies near the starting structure, and from the starting structure too where the guess goes far. A few collinear magnetic orders are tried wherever a moment survives, and the relaxation keeps the starting symmetry unless such an order lowers it. All this is at 0 K, for perfectly ordered crystals, without zero-point energy, spin–orbit coupling, a Hubbard U or long-range dispersion forces. Here r²SCAN relaxes each crystal first and searches its magnetic orders. HSEsol then relaxes it again on a coarser k-mesh, and its energy is corrected to the usual mesh by the change that r²SCAN shows between the two. In HSE06, where we tested it, that leaves an error of about 2 meV per atom in an insulator, and up to 20 in a metal. Where both functionals give a crystal no moments and a gap of over 0.15 eV, and r²SCAN shows that the coarser mesh displaces its structure, that is corrected in the same way.", "caveats": ["In a magnetic alloy or element, HSEsol has several states of the d orbitals, and one of lower symmetry may lie below this one. In our tests in HSE06 one did in four of eight such metals, by 0.04 to 0.21 eV per atom. Opposed spins can themselves lower the symmetry and reach such a state, so the difference between the two orders may be off by as much.", "The hcp Co that was compared keeps the crystal's symmetry. In our tests in HSE06, a state of its d orbitals with lower symmetry lay up to 0.11 eV per atom below that, though still above fcc Co.", "HSEsol keeps HSE06's screening length, which HSE06's authors chose partly by its agreement with 13 solids' measured band gaps."]}, "notes": ["In a magnetic alloy or element, HSEsol has several states of the d orbitals, and one of lower symmetry may lie below this one. In our tests in HSE06 one did in four of eight such metals, by 0.04 to 0.21 eV per atom. Opposed spins can themselves lower the symmetry and reach such a state, so the difference between the two orders may be off by as much.", "HSEsol began from r²SCAN's result, and ran on a coarser k-mesh. Its energy is corrected to the usual mesh by the change that r²SCAN shows between the two, which in a metal leaves it uncertain by 5 to 20 meV per atom.", "The hcp Co that was compared keeps the crystal's symmetry. In our tests in HSE06, a state of its d orbitals with lower symmetry lay up to 0.11 eV per atom below that, though still above fcc Co."], "values": {"volume_Å3_per_atom": 15.94, "density_g_per_cm3": 12.37, "formation_energy_eV_per_atom": -0.486, "band_gap_eV": 0.0, "magnetic_order": "ferromagnetic", "net_spin_moment_μB_per_formula_unit": 0.98, "largest_atomic_spin_moment_μB": 1.68}, "structure": {"cell": {"a": 3.171}, "sites": [["Hf", "1a", 0, 0, 0], ["Co", "1b", 0.5, 0.5, 0.5]], "relaxed_in": "HSEsol", "starting_structure": "a measured one from the Crystallography Open Database", "before_relaxation": {"space_group": "Pm-3m", "cell": {"a": 3.164}, "sites": [["Hf", "1a", 0, 0, 0], ["Co", "1b", 0.5, 0.5, 0.5]]}}, "measured": ["Measured at an unlisted temperature: a = 3.164 Å (Journal of the Less-Common Metals 64, 277, 1979; COD 1525530). The relaxed volume is 0.7% larger."], "notes_on_the_results": {"notes": ["Relaxed HfCo: space group Pm-3m, 2 atoms in the primitive cell, 15.94 Å³ per atom, 12.37 g/cm³", "Neighbours: Hf has 8 Co at 2.75 Å and 6 Hf at 3.17 Å. Co has 8 Hf at 2.75 Å and 6 Co at 3.17 Å.", "Formation energy: −0.486 eV per atom, from hcp Hf (space group P6_3/mmc) and ferromagnetic fcc Co (space group Fm-3m; HSEsol puts this form 172 meV per atom lower than hcp Co).", "Magnetism: ferromagnetic, with a net moment of 0.98 μB per formula unit (μ₀M = 0.360 T). The moments within atomic spheres, whose radii are about 0.4 of each atom's shortest bond and so grow with it, are Hf −0.29, Co 1.68 μB. The opposed moments on Hf are too small to count in the order's name, and over 0.5 μB they would make it ferrimagnetic. r²SCAN searched the magnetic orders from seven collinear starts, and its best with opposed spins was then relaxed in HSEsol too. In HSEsol that lies 56 meV per Co above parallel spins, give or take 40 on these k-meshes. In r²SCAN itself, the best order with opposed spins lies 34 meV per Co above parallel spins.", "r²SCAN had relaxed the crystal to 15.91 Å³ per atom.", "Band gap (HSEsol): none, so it is a metal."]}, "run_times": {"this_calculation": ["r²SCAN single point, 14 runs: from 3 s (2 atoms, 250 k-points, spin-polarised) to 82 s (8 atoms, 676 k-points, spin-polarised) on 4 vCPUs, summing to 5.4 min.", "r²SCAN relaxation, 2 runs (2 atoms, spin-polarised): 28 s (6,912 k-points, 4 steps) and 33 s (2,916 k-points, 5 steps) on 4 vCPUs (AMD EPYC).", "r²SCAN relaxation, 2 runs (spin-polarised, 7 steps): 61 s (8 atoms, 288 k-points) and 99 s (4 atoms, 3,150 k-points) on 16 vCPUs (AMD EPYC).", "HSEsol single point, 4 runs (2 atoms, 12×12×12 k-mesh, spin-polarised): 74 s to 2.2 min each on 16 vCPUs, summing to 6.7 min.", "HSEsol single point, 2 runs (8 atoms, 432 k-points, spin-polarised): 3.5 to 3.9 min each on 32 vCPUs.", "HSEsol relaxation (2 atoms, 12×12×12 k-mesh, spin-polarised, 4 steps): 8.2 min on 16 vCPUs (AMD EPYC).", "HSEsol relaxation (8 atoms, 432 k-points, spin-polarised, 6 steps): 26 min on 32 vCPUs (AMD EPYC).", "Together these used 23 vCPU-hours."]}}